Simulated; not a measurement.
{"film": "amorphous InGaZnO₄ of low density (5.53 g/cm³)", "defect": "two H in an oxygen vacancy", "method": "Plane-wave PAW DFT in VASP 6.6.1, with the potentials In_d, Ga_d_GW, Zn, O and H, at 450 eV, in a periodic amorphous cell of about 72 metal atoms, made self-consistent at the one k-point (¼, ¼, ¼). Each run begins with a rough one in PBEsol, which in a charged cell gives a BRMIX warning, as it starts from neutral atoms. Every run is a single point at a structure that r²SCAN relaxed in our DFT code, in a cell that a learned potential had quenched. A defect's structure is a minimum from a search about one site. It needn't be the lowest there, nor its charge the stable one. The cell has one defect for about 100 O, and a uniform background cancels any charge. Its O are matched to the perfect film's by the least movement, which also names any vacant site, and a distance from the defect is from the nearest of that site and its H. r²SCAN and LAK are meta-GGAs, and HSE06 is a screened hybrid. A quadrupole coupling, as NMR sees it, is C_Q = eQV_zz/h, where V_zz is the largest principal value in size of the electric field gradient at the nucleus, with the atoms at rest and no spin. η is that tensor's asymmetry, from 0 to 1, and near 1 the sign of C_Q means little. Q is 2.85783 for ²H, −25.58 for ¹⁷O, 772 for ¹¹⁵In, 107 for ⁷¹Ga and 122 for ⁶⁷Zn, in mb (Pyykkö, Mol. Phys. 116, 1328, 2018), the last good to 8%. The cores are frozen, so their polarisation is left out. The atoms described are any H, any hydroxyl's O, the nearest metal to any H on metal and, where electrons are trapped, the nearby metal or pair of metals whose spheres gain most s electrons in r²SCAN. Beside an H, those must also match the metals that hold the electrons in our DFT code. If that leaves no O or no metal, the most changed one is added, which is that within 4 Å whose 1s level the defect moves most, up or down. In, Ga and Zn count as bonded to O within 2.65, 2.35 and 2.5 Å, and to H within 2.45, 2.2 and 2.25, and H to O within 1.3.", "film's_making": "The film is modelled by 8 cubic, periodic and stoichiometric cells of 168 atoms, with no surface and no hydrogen of their own. A learned potential cooled each from a melt, at 10 K/ps from 1,900 to 700 K, in a swollen box that it then released, which left it less dense, with wider voids. r²SCAN relaxed the cells to zero pressure, though a cube keeps a shear stress of about 1 GPa, and aged them: it put a vacancy (neutral, and +2) or a proton at each O, or a hydride beside each metal atom, relaxed, undid that and relaxed again, and kept any form that was over 0.04 eV lower with no O–O or metal–metal bond. A wider search can still find lower ones. A sputtered or ALD film isn't made so, and its structure may differ.", "known_errors": "Against PySCF's r²SCAN with all electrons in 11 small molecules, the gradients at In, Ga and Zn were on average 10 to 12% too small with the usual potentials, and 2 to 4% with semicore ones, which free the next s and p shells. With either they were about 4% too small at O, and 3% too large at H. In four cells of amorphous InGaZnO₄, semicore potentials raised In's by 10%, Ga's by 9% and Zn's by 4%. No value here is corrected for that. In five defects' cells with the usual potentials, a cutoff of 600 eV or four k-points moved an element's in r²SCAN by under 1% on average. No larger cell was tried, and no second code has repeated a film.", "lab_check": "Against seven measured couplings of Zn, Ga and O in crystalline oxides and hydroxides, r²SCAN's median miss was 20%, which misses our bar of 15%, LAK's 20% and HSE06's 18%. r²SCAN's were 20 to 26% too small at three Ga, 43% at the one Zn, and up to 17% too large at three O. With semicore potentials, which we tried afterwards, its median miss was 18%. We found none at In or H, or in a film.", "series": "Quadrupole couplings: pairs of H in oxygen vacancies in amorphous InGaZnO₄ of low density (5.53 g/cm³)", "cell": {"name": "cell 7, site 136", "atoms_with_no_defect": "In24 Ga24 Zn24 O96", "side_Å": 13.14, "film's_density_g/cm³": 5.53}, "charge": "+2", "hydrogen_is": "one H on metal and a hydroxyl", "metals_about_the_vacant_site_in_the_perfect_film": "InGaZn", "atoms_within_4_Å_of_the_defect_or_described_below,_by_their_numbers_in_this_cell,_xyz_in_Å": "the vacant site: 0.30 -0.14 -0.14; H 167: 0.00 0.00 0.00; H 168: -1.38 -0.91 -3.49; O 131: -1.94 -1.51 -4.00; Zn 57: 0.52 0.79 1.49; In 4: -1.62 -0.85 -0.54; O 88: -1.05 1.13 -4.49; In 21: -2.38 -0.22 -5.61; O 109: 0.96 0.04 -2.91; O 156: 0.49 2.42 -0.95; O 119: 0.61 -2.21 -4.73; In 5: -0.80 -3.47 -4.00; Ga 31: 1.74 1.37 -1.87; Zn 60: -3.68 -2.32 -3.16; O 154: -0.85 0.02 2.62; O 130: -0.67 -2.72 -0.47; O 99: -2.59 1.13 -0.31; O 148: -3.37 -1.37 -1.51; O 162: 2.38 0.18 2.06; O 152: 3.22 0.80 -1.04; Zn 67: -1.49 2.68 -0.93; Ga 35: 0.77 1.27 -4.48; O 83: -2.57 -1.58 1.26; Ga 41: 1.86 -1.40 -3.64; Zn 62: -1.02 -2.04 2.37; O 126: -2.60 -3.99 -3.11; O 124: -3.71 1.21 -4.80; O 102: 1.29 2.59 1.84; In 16: 1.22 -3.37 -0.90; Ga 36: -2.34 2.40 -4.15; Zn 54: 3.76 -0.01 0.66; In 6: -2.96 0.41 2.00; O 106: -1.24 -0.73 5.87; O 140: -3.79 -1.55 -6.35; Ga 32: 1.39 3.55 0.18; O 136: 1.59 0.14 -5.66; O 128: 2.43 -2.52 -2.26; O 108: 0.82 -2.48 2.89; In 0: 0.72 -1.46 6.42", "nuclei": [{"nucleus": "²H of atom 167", "is": "an H on metal", "neighbours_(and_how_many_O_each_metal_has)": "Zn at 1.76 Å (3 O), In at 1.91 Å (4 O); nearest O at 2.64 and 2.75 Å", "C_Q_MHz": {"r²SCAN": 0.051, "LAK": 0.053, "HSE06": 0.054}, "η": {"r²SCAN": 0.3, "LAK": 0.3, "HSE06": 0.3}}, {"nucleus": "²H of atom 168", "is": "a hydroxyl's H", "neighbours_(and_how_many_O_each_metal_has)": "nearest O at 0.970 and 2.29 Å; its O has Zn at 2.09 Å (4 O), In at 2.11 Å (5 O), In at 2.27 Å (5 O)", "C_Q_MHz": {"r²SCAN": 0.286, "LAK": 0.287, "HSE06": 0.288}, "η": {"r²SCAN": 0.04, "LAK": 0.04, "HSE06": 0.04}}, {"nucleus": "¹⁷O of atom 131", "is": "a hydroxyl's O", "neighbours_(and_how_many_O_each_metal_has)": "Zn at 2.09 Å (4 O), In at 2.11 Å (5 O), In at 2.27 Å (5 O); H at 0.970 Å", "from_the_defect_Å": 0.97, "in_the_perfect_film": "Zn at 1.96 Å (4 O), In at 2.01 Å (5 O), In at 2.07 Å (5 O)", "moved_from_there_Å": 0.13, "in_the_perfect_film_in_r²SCAN": {"C_Q_MHz": -3.44, "η": 0.77}, "C_Q_MHz": {"r²SCAN": -6.71, "LAK": -7.04, "HSE06": -6.68}, "η": {"r²SCAN": 0.53, "LAK": 0.46, "HSE06": 0.56}}, {"nucleus": "⁶⁷Zn of atom 57", "is": "the nearest metal to an H on metal", "neighbours": "O at 1.93, 1.99 and 2.04 Å; H at 1.76 Å; nearest metal Zn at 3.02 Å", "from_the_defect_Å": 1.76, "in_the_perfect_film": "O at 1.93, 1.96, 2.00 and 2.07 Å; nearest metal Zn at 3.00 Å", "moved_from_there_Å": 0.09, "in_the_perfect_film_in_r²SCAN": {"C_Q_MHz": 20.2, "η": 0.5}, "C_Q_MHz": {"r²SCAN": -19.5, "LAK": -19.8, "HSE06": -20.3}, "η": {"r²SCAN": 0.43, "LAK": 0.45, "HSE06": 0.42}}], "other_atoms_within_4_Å": {"columns": "the atom (and its neighbours), its distance from the defect in Å, C_Q in MHz in the perfect film in r²SCAN, the same here in r²SCAN, LAK and HSE06, and η here in r²SCAN", "rows": ["In 4 (4 O and 1 H, was 5 O) 1.91 289 259 257 276 0.54", "O 88 (InGa2) 2.29 5.50 5.18 4.85 5.34 0.34", "In 21 (5 O) 2.45 97 184 184 198 0.75", "O 109 (Ga3) 2.59 4.34 -3.43 -3.21 -3.57 0.58", "O 156 (Ga2Zn) 2.64 5.88 5.89 5.54 6.04 0.26", "O 119 (In2Ga) 2.68 4.62 5.48 5.14 5.72 0.04", "In 5 (5 O) 2.68 410 386 380 406 0.59", "Ga 31 (4 O) 2.71 14.0 21.3 21.3 22.0 0.68", "Zn 60 (4 O) 2.72 13.4 27.5 28.2 28.1 0.31", "O 154 (InZn3) 2.75 1.62 -1.53 -1.47 1.53 0.95", "O 130 (In3) 2.77 3.36 4.38 4.04 4.64 0.52", "O 99 (In2GaZn) 2.84 -2.72 2.76 2.56 2.88 0.92", "O 148 (In2Zn) 2.84 -3.28 3.49 3.25 3.73 0.94", "O 162 (GaZn3) 3.05 -2.93 -2.58 -2.44 -2.70 0.43", "O 152 (InGaZn) 3.20 5.39 5.69 5.31 5.90 0.73", "Zn 67 (4 O) 3.21 9.5 6.9 7.2 7.0 0.69", "Ga 35 (5 O, was 4 O) 3.21 -17.9 14.8 15.2 15.4 0.56", "O 83 (In3Zn) 3.27 1.54 1.35 1.36 1.34 0.66", "Ga 41 (4 O) 3.28 17.8 16.3 16.5 16.9 0.87", "Zn 62 (4 O) 3.29 -26.4 28.6 29.1 29.0 0.80", "O 126 (In2Zn2) 3.33 1.45 -1.80 -1.73 -1.88 0.62", "O 124 (In3Ga) 3.41 -1.82 1.91 1.79 2.00 0.78", "O 102 (GaZn3) 3.43 2.21 2.05 1.91 2.16 0.43", "In 16 (4 O) 3.44 319 324 317 347 0.28", "Ga 36 (4 O) 3.51 -27.1 -28.4 -28.4 -29.9 0.36", "Zn 54 (4 O) 3.56 31.7 28.5 29.1 28.8 0.46", "In 6 (6 O) 3.59 -227 -217 -216 -230 0.67", "O 106 (In3Zn) 3.79 2.01 2.28 2.08 2.45 0.59", "O 140 (In3) 3.80 4.97 4.41 3.91 4.75 0.35", "Ga 32 (4 O) 3.82 19.5 18.1 18.1 18.9 0.86", "O 136 (In2Ga) 3.82 3.87 3.71 3.45 3.93 0.50", "O 128 (InGaZn) 3.84 -4.69 4.58 4.28 4.73 0.96", "O 108 (Ga2Zn) 3.86 5.07 5.01 4.70 5.20 0.59", "In 0 (5 O) 3.89 261 244 240 257 0.98"]}, "run_times": ["r²SCAN ground state, with core levels and field gradients, in VASP, 2 runs (168 to 169 atoms): 681 to 872 s each on 16 vCPUs (AMD EPYC, Intel Xeon).", "LAK ground state, with core levels and field gradients, in VASP (169 atoms): 1,012 s on 16 vCPUs (AMD EPYC).", "HSE06 ground state, with core levels and field gradients, in VASP (169 atoms): 3,661 s on 16 vCPUs (AMD EPYC)."]}